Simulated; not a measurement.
{"material": "amorphous SiO₂/largely crystalline HfO₂ with an oxide layer of 75% Nb and 25% Li", "family": "dipole layers between amorphous silica and largely crystalline hafnia", "design": {"dopant": "Li", "codopant": "Nb", "share": 75}, "added_cations_1e14_per_cm2": {"Li": 1.81, "Nb": 5.44}, "method": "Learned potentials made this structure. NEP89 quenched the two films, and PET-MAD relaxed them, and then, with every mass set to 25 u, melted the middle of the stack at 5000 K, held it at 3200 K for 4.5 ps, cooled it to 1400 K in 9 ps and then to 100 K, and relaxed it. r²SCAN at 500 eV (PAW, Γ point, dipole correction) then relaxed it for up to 12 steps, towards 0.12 eV/Å. Atoms tagged 0 stayed where the potentials put them, and those tagged 2 moved as one body. The undoped stacks' and crystalline oxides' values were calculated beforehand in the DFT code, with the same PAW files. A threshold shift is the vacuum step of a blank, which is the same stack with a layer of HfO₂, less this stack's.", "check_against_measurements": "This method missed its check: for six elements, differences between mean shifts were 0.32 V off, where 0.25 was allowed and predicting no change gives 0.44. That supports a large change's direction, and not its size. The other quantities are unchecked. No measured shift was compared for Li. No measured shift was compared for Nb.", "limits": "There is no silicon channel, gate metal or fixed charge, and the layer was put at the interface by hand. The potentials have no explicit long-range electrostatics. PET-MAD's energies favour large dipoles more than r²SCAN's do, so it probably exaggerates differences between layers. The slab's free faces can set its gap. The melt's height is fixed by an assumed volume for each oxide, which the added thickness mostly repeats.", "note": "This is one small glass. Its step scatters from glass to glass by 0.6 to 1.2 V, depending on the layer, so only the mean of many is a prediction. A state's shares are as the DFT code divides it among the atoms, and another division would give other shares.", "zero_of_the_shifts": "The blank only adds HfO₂ to HfO₂, which should shift nothing, yet its vacuum step lies 0.26 ± 0.05 V from that of the stack with no layer, for an unknown cause. So the zero of these shifts is unsure by about that much, and those from the blank were mostly more negative than the measured ones.", "threshold_shift_of_all_cells_V": {"mean": -0.38, "standard_error": 0.066, "cells": 128, "mean_from_the_stack_with_no_layer": -0.116}, "r2SCAN": {"vacuum_step_hafnia_less_silica_eV": -1.257, "slab_gap_eV": 2.514, "highest_filled_state_shares": {"Si": 0.05, "O": 0.92, "Hf": 0.0, "Nb": 0.0, "Li": 0.02}, "lowest_empty_state_shares": {"Si": 0.0, "O": 0.32, "Hf": 0.07, "Nb": 0.61, "Li": 0.0}, "threshold_shift_V": -0.147, "largest_force_left_eV_per_angstrom": 0.086, "dopants": {"Li": {"effective_coordination_number": 3.38, "oxygen_bond_angstrom": 1.92, "share_of_its_oxygens_on_Si": 0.43, "share_of_its_oxygens_on_Hf": 0.29}, "Nb": {"effective_coordination_number": 4.75, "oxygen_bond_angstrom": 1.922, "share_of_its_oxygens_on_Si": 0.24, "share_of_its_oxygens_on_Hf": 0.6}}, "Si_O_Si_bridges": 44, "oxygens_on_one_Si": 8, "O_O_bonds": 0}, "structure_from_the_learned_potentials": {"cell_angstrom": [10.5, 10.5, 29.0], "elements": "Si O Si O O Si Si O Si O O O O Si O Si O O O O Si O Si O O Si Si Si O O O O Si O O Si O O O Si O O O Si O Si O O O O O O O Si Si O O O O O O O Si Si Si O Si O O Si O O O Hf O O O Hf Hf O Hf O O O O O O O O O O Hf O O O Hf O O O Hf O O O O O Hf O O O Hf O Hf O Hf Hf O Hf O O O O O Hf Hf O Hf Hf O O O Hf O Hf Hf O O Hf O O O Hf O Hf Hf O Nb O O O Li Li Nb Nb O O O O Nb O O O O Nb O O O O Nb", "tags": "000011000110111111111010000111101010110101001101010011001110000000001100122111212212122122211111112122112221221221221211122211112212211221222111111111111111111111111111", "positions_angstrom": [[4.75, 7.036, 8.682], [2.42, 5.132, 5.936], [0.911, 1.338, 6.201], [9.968, 1.146, 5.432], [8.864, 3.096, 10.66], [7.312, 5.599, 9.381], [4.015, 5.354, 6.314], [6.361, 6.863, 8.892], [9.177, 10.267, 5.865], [10.237, 8.272, 9.85], [9.044, 6.57, 18.875], [8.077, 5.046, 8.034], [2.878, 6.707, 15.88], [4.308, 0.572, 12.023], [6.584, 4.244, 9.978], [9.6, 9.54, 10.738], [3.135, 4.362, 10.307], [1.513, 6.286, 9.16], [4.524, 0.259, 9.257], [5.246, 8.274, 14.928], [1.754, 4.687, 9.475], [4.184, 5.686, 7.922], [3.595, 9.426, 9.811], [8.884, 2.545, 8.147], [4.571, 6.675, 5.526], [6.017, 2.934, 6.289], [1.333, 4.062, 6.53], [7.301, 2.9, 10.602], [10.107, 9.573, 12.273], [5.829, 0.084, 11.762], [2.465, 3.989, 12.868], [9.097, 10.41, 7.505], [8.434, 5.902, 12.28], [2.568, 8.235, 5.545], [0.26, 2.344, 12.406], [8.727, 3.839, 7.173], [7.967, 9.31, 10.829], [6.879, 1.535, 9.845], [7.56, 3.459, 6.084], [6.884, 9.389, 12.021], [10.188, 4.301, 6.536], [6.841, 2.747, 12.161], [1.618, 2.688, 5.695], [0.97, 7.788, 8.898], [2.155, 8.967, 9.198], [10.152, 3.503, 11.584], [4.386, 8.223, 7.622], [9.566, 4.781, 12.509], [6.209, 0.022, 7.54], [9.796, 0.465, 9.872], [0.701, 8.116, 7.363], [10.209, 9.089, 5.344], [0.566, 4.213, 10.418], [3.555, 3.684, 11.714], [6.171, 10.5, 5.91], [0.667, 1.459, 7.8], [8.16, 6.14, 10.69], [4.864, 4.503, 12.345], [4.286, 7.896, 9.995], [5.818, 1.536, 5.449], [7.659, 10.104, 5.335], [1.819, 3.884, 8.051], [4.148, 8.184, 5.999], [5.887, 1.155, 8.65], [1.2, 8.951, 6.059], [4.926, 4.071, 5.896], [9.696, 1.158, 8.391], [5.078, 9.391, 5.409], [6.09, 7.979, 12.186], [6.188, 3.862, 13.082], [1.77, 10.483, 6.07], [5.759, 2.565, 7.859], [4.369, 7.486, 18.989], [4.246, 2.588, 23.241], [0.246, 9.592, 21.653], [6.84, 4.669, 19.768], [4.564, 5.244, 17.61], [5.158, 9.261, 19.623], [6.912, 7.838, 22.138], [10.209, 2.534, 15.954], [4.248, 6.087, 23.24], [3.103, 0.839, 23.663], [9.61, 3.85, 18.515], [5.545, 7.836, 23.61], [5.843, 3.305, 14.533], [0.248, 6.09, 21.652], [5.496, 9.591, 21.654], [9.194, 9.289, 19.206], [0.293, 4.338, 23.607], [8.022, 2.588, 21.849], [8.024, 6.088, 21.847], [3.355, 2.393, 19.272], [6.78, 7.995, 20.016], [0.924, 9.088, 17.511], [3.903, 4.147, 20.0], [5.086, 5.61, 19.62], [6.704, 6.629, 17.564], [6.835, 3.569, 17.065], [8.352, 4.338, 23.66], [0.399, 6.163, 19.494], [5.493, 2.589, 21.654], [3.104, 7.839, 23.662], [4.147, 0.441, 13.625], [4.228, 0.512, 19.124], [0.243, 2.587, 21.65], [9.498, 2.587, 23.237], [3.102, 4.339, 23.665], [0.299, 7.785, 14.946], [5.544, 4.337, 23.61], [9.5, 9.587, 23.241], [6.706, 0.738, 19.867], [9.497, 6.087, 23.238], [0.296, 0.839, 23.61], [7.876, 8.231, 18.236], [1.661, 4.338, 22.137], [2.774, 9.589, 21.85], [0.368, 4.335, 16.741], [5.496, 6.088, 21.653], [3.651, 8.899, 16.859], [1.334, 7.876, 19.989], [1.178, 4.367, 20.127], [8.354, 0.84, 23.665], [4.248, 9.588, 23.239], [6.911, 0.838, 22.139], [6.22, 9.451, 17.908], [0.536, 9.695, 19.404], [6.135, 1.114, 18.02], [8.776, 7.119, 13.284], [2.771, 2.589, 21.852], [2.775, 6.087, 21.85], [7.95, 5.0, 17.983], [5.544, 0.84, 23.612], [1.66, 0.838, 22.135], [4.75, 7.157, 16.821], [1.146, 5.87, 17.726], [8.023, 9.589, 21.857], [1.663, 7.838, 22.136], [9.161, 5.218, 16.36], [8.354, 7.836, 23.664], [0.295, 7.84, 23.609], [6.91, 4.338, 22.136], [10.273, 0.96, 18.317], [5.301, 6.778, 13.489], [0.298, 2.615, 19.52], [1.75, 2.874, 18.142], [9.108, 8.841, 14.339], [10.022, 10.448, 14.954], [4.652, 2.626, 17.768], [5.304, 5.713, 15.284], [9.755, 6.021, 14.689], [0.388, 0.658, 12.921], [9.61, 0.949, 16.521], [1.73, 8.285, 16.036], [3.386, 6.549, 13.314], [7.592, 9.617, 13.493], [0.86, 5.054, 14.881], [3.266, 3.84, 15.583], [4.253, 9.937, 15.232], [7.835, 1.035, 16.866], [8.421, 8.546, 16.043], [1.612, 0.966, 20.042], [3.302, 10.015, 11.317], [5.157, 3.927, 16.281], [5.105, 0.672, 16.195], [2.299, 9.706, 14.96], [7.02, 5.319, 13.049], [3.994, 2.128, 11.595], [2.61, 5.12, 14.394]]}, "structure_after_r2SCAN": {"cell_angstrom": [10.5, 10.5, 29.0], "elements": "Si O Si O O Si Si O Si O O O O Si O Si O O O O Si O Si O O Si Si Si O O O O Si O O Si O O O Si O O O Si O Si O O O O O O O Si Si O O O O O O O Si Si Si O Si O O Si O O O Hf O O O Hf Hf O Hf O O O O O O O O O O Hf O O O Hf O O O Hf O O O O O Hf O O O Hf O Hf O Hf Hf O Hf O O O O O Hf Hf O Hf Hf O O O Hf O Hf Hf O O Hf O O O Hf O Hf Hf O Nb O O O Li Li Nb Nb O O O O Nb O O O O Nb O O O O Nb", "tags": "000011000110111111111010000111101010110101001101010011001110000000001100122111212212122122211111112122112221221221221211122211112212211221222111111111111111111111111111", "positions_angstrom": [[4.75, 7.036, 8.682], [2.42, 5.132, 5.936], [0.911, 1.338, 6.201], [9.968, 1.146, 5.432], [8.876, 3.126, 10.643], [7.312, 5.605, 9.358], [4.015, 5.354, 6.314], [6.361, 6.863, 8.892], [9.177, 10.267, 5.865], [10.237, 8.28, 9.842], [8.894, 6.623, 18.549], [8.077, 5.046, 8.034], [2.755, 6.909, 15.702], [4.291, 0.67, 11.893], [6.584, 4.259, 9.963], [9.582, 9.556, 10.67], [3.165, 4.471, 10.248], [1.482, 6.288, 9.144], [4.511, 0.262, 9.226], [5.199, 8.344, 14.692], [1.754, 4.704, 9.457], [4.184, 5.686, 7.922], [3.579, 9.435, 9.789], [8.884, 2.545, 8.147], [4.571, 6.675, 5.526], [6.017, 2.934, 6.289], [1.333, 4.062, 6.53], [7.316, 2.919, 10.574], [10.064, 9.591, 12.218], [5.789, 0.117, 11.635], [2.525, 4.022, 12.809], [9.097, 10.41, 7.505], [8.441, 5.959, 12.211], [2.568, 8.235, 5.545], [0.243, 2.394, 12.435], [8.727, 3.839, 7.173], [7.954, 9.366, 10.706], [6.905, 1.549, 9.82], [7.56, 3.459, 6.084], [6.852, 9.435, 11.88], [10.188, 4.301, 6.536], [6.839, 2.783, 12.126], [1.618, 2.688, 5.695], [0.97, 7.788, 8.898], [2.142, 8.973, 9.182], [10.156, 3.537, 11.582], [4.386, 8.223, 7.622], [9.57, 4.842, 12.461], [6.209, 0.022, 7.54], [9.825, 0.487, 9.868], [0.701, 8.116, 7.363], [10.209, 9.089, 5.344], [0.6, 4.196, 10.418], [3.582, 3.755, 11.63], [6.171, 10.5, 5.91], [0.667, 1.459, 7.8], [8.189, 6.167, 10.622], [4.898, 4.59, 12.241], [4.255, 7.894, 9.986], [5.818, 1.536, 5.449], [7.659, 10.104, 5.335], [1.819, 3.884, 8.051], [4.148, 8.184, 5.999], [5.887, 1.155, 8.65], [1.2, 8.951, 6.059], [4.926, 4.071, 5.896], [9.696, 1.158, 8.391], [5.078, 9.391, 5.409], [6.089, 8.017, 11.996], [6.208, 3.939, 13.008], [1.77, 10.483, 6.07], [5.759, 2.565, 7.859], [4.306, 7.631, 18.665], [4.172, 2.792, 22.961], [0.172, 9.796, 21.373], [6.712, 4.87, 19.494], [4.565, 5.366, 17.38], [5.104, 9.42, 19.322], [6.838, 8.042, 21.858], [10.288, 2.394, 15.939], [4.175, 6.291, 22.96], [3.029, 1.043, 23.383], [9.458, 3.976, 18.27], [5.471, 8.04, 23.331], [5.842, 3.383, 14.448], [0.174, 6.294, 21.373], [5.423, 9.794, 21.374], [9.231, 9.205, 18.919], [0.219, 4.542, 23.328], [7.948, 2.792, 21.57], [7.951, 6.292, 21.568], [3.22, 2.5, 19.051], [6.694, 8.147, 19.738], [0.794, 9.668, 17.099], [3.773, 4.286, 19.718], [4.951, 5.754, 19.401], [6.667, 6.777, 17.1], [6.678, 3.477, 17.008], [8.279, 4.542, 23.381], [0.27, 6.336, 19.203], [5.42, 2.793, 21.374], [3.031, 8.043, 23.382], [4.145, 0.683, 13.494], [4.215, 0.684, 18.934], [0.169, 2.791, 21.37], [9.424, 2.791, 22.957], [3.028, 4.543, 23.386], [0.264, 7.867, 14.778], [5.47, 4.541, 23.33], [9.427, 9.791, 22.961], [6.73, 1.013, 19.611], [9.423, 6.291, 22.958], [0.222, 1.043, 23.33], [7.797, 8.335, 17.931], [1.587, 4.542, 21.857], [2.701, 9.793, 21.571], [0.285, 4.336, 16.49], [5.423, 6.292, 21.373], [3.596, 9.113, 16.62], [1.296, 8.043, 19.659], [1.054, 4.578, 19.859], [8.281, 1.044, 23.385], [4.174, 9.792, 22.96], [6.837, 1.042, 21.859], [6.205, 9.648, 17.681], [0.478, 9.874, 19.165], [6.176, 1.362, 17.783], [8.768, 7.219, 13.15], [2.698, 2.793, 21.572], [2.701, 6.291, 21.571], [7.837, 5.072, 17.663], [5.471, 1.044, 23.332], [1.587, 1.042, 21.856], [4.66, 7.28, 16.56], [0.963, 5.956, 17.443], [7.949, 9.793, 21.577], [1.589, 8.042, 21.856], [9.037, 5.149, 16.026], [8.28, 8.039, 23.384], [0.221, 8.044, 23.329], [6.836, 4.542, 21.856], [9.991, 1.092, 18.369], [5.194, 6.822, 13.23], [0.144, 2.788, 19.287], [1.597, 3.017, 17.918], [9.131, 8.998, 14.112], [10.084, 10.557, 14.656], [4.439, 2.694, 17.494], [4.949, 5.74, 14.972], [9.773, 6.124, 14.515], [0.396, 0.711, 12.946], [9.666, 0.788, 16.436], [1.668, 8.55, 15.764], [3.281, 6.644, 13.052], [7.542, 9.7, 13.343], [0.876, 5.147, 14.696], [3.152, 3.862, 15.477], [4.306, 10.065, 15.022], [7.898, 1.056, 16.662], [8.508, 8.84, 15.908], [1.59, 1.156, 19.78], [3.269, 10.071, 11.272], [4.993, 3.956, 16.117], [5.172, 0.798, 15.952], [2.335, 9.742, 14.552], [7.03, 5.389, 12.974], [4.028, 2.214, 11.395], [2.641, 5.257, 14.278]]}, "run_times": ["melt and quench of 2 cells with the learned potential PET-MAD, 64 runs (168 atoms): 2,368 to 6,025 s each on 4 vCPUs (AMD EPYC, Intel Xeon).", "r²SCAN relaxation, 128 runs (168 atoms): 86 to 1,017 s each on 16 vCPUs (AMD EPYC, Intel Xeon).", "HSE06 single point, 4 runs (168 atoms): 381 to 480 s each on 16 vCPUs (AMD EPYC)."]}